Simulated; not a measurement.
{"formula": "CoSi2", "space_group": "Fm-3m", "property": "relaxed structure and ground state", "method": {"name": "LAK", "program": "VASP 6.6.1", "in_general": "The crystal is relaxed with density functional theory in VASP, a plane-wave PAW code, using LAK, a meta-GGA functional, with spin. DFT starts from a learned potential's guess (PET-MAD or PET-OMat) where that lies near the starting structure, and from the starting structure too where the guess goes far. A few collinear magnetic orders are tried wherever a moment survives, and the relaxation keeps the starting symmetry unless such an order lowers it. All this is at 0 K, for perfectly ordered crystals, without zero-point energy, spin–orbit coupling, a Hubbard U or long-range dispersion forces. VASP gives the energies, forces and stresses, and our own optimiser moves the atoms and the cell, with the stress corrected for the finite cutoff."}, "structure": {"cell": {"a": 5.35}, "sites": [["Co", "4a", 0, 0, 0], ["Si", "8c", 0.25, 0.25, 0.25]], "relaxed_in": "LAK", "starting_structure": "a measured one from the Crystallography Open Database", "before_relaxation": {"space_group": "Fm-3m", "cell": {"a": 5.365}, "sites": [["Co", "4a", 0, 0, 0], ["Si", "8c", 0.25, 0.25, 0.25]]}}, "values": {"volume_Å3_per_atom": 12.76, "density_g_per_cm3": 4.99, "formation_energy_eV_per_atom": -0.132, "band_gap_eV": 0.0, "magnetic_order": "none"}, "measured": ["Measured at an unlisted temperature: a = 5.365 Å (Comptes Rendus Hebdomadaires des Seances de l'Academie des Sciences 231, 626, 1950; COD 1008148). The relaxed volume is 0.8% smaller."], "notes_on_the_results": {"notes": ["Relaxed CoSi₂: space group Fm-3m, 3 atoms in the primitive cell, 12.76 Å³ per atom, 4.99 g/cm³", "Neighbours: Co has 8 Si at 2.32 Å [cube]. Si has 4 Co at 2.32 Å and 6 Si at 2.68 Å. The shortest Co–Co distance is 3.78 Å.", "Formation energy: −0.132 eV per atom, from ferromagnetic fcc Co (space group Fm-3m; LAK puts this form 66 meV per atom lower than hcp Co) and Si (space group Fd-3m).", "Magnetism: no moments. No lower state came from starting with parallel spins.", "Band gap (LAK): none, so it is a metal. The density of states at the Fermi level, averaged over about 0.1 eV, is 0.33 per eV per atom."]}, "run_times": {"this_calculation": ["VASP, LAK single point, 3 runs (3 atoms, light settings): from 24 s (9×9×9 k-mesh) to 45 s (9×9×9 k-mesh, spin-polarised) on 4 vCPUs (AMD EPYC), summing to 97 s.", "The learned potential PET-OMat, finite-difference Hessian to precondition DFT's relaxation, 2 runs (3 atoms): 9 to 10 s each on 4 vCPUs (AMD EPYC).", "VASP, LAK relaxation, 2 runs (3 atoms, 3 steps): 67 s (8×8×8 k-mesh) and 2.2 min (14×14×14 k-mesh) on 4 vCPUs (AMD EPYC).", "VASP, LAK single point with band energies (3 atoms, 11×11×11 k-mesh, bands at 108 k-points): 66 s on 4 vCPUs (AMD EPYC).", "Together these used 26 vCPU-minutes."]}}